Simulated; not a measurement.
{"formula": "CsOs2O6", "space_group": "Fd-3m", "property": "sound speeds, the Debye temperature, and rough estimates of the thermal conductivity", "method": {"name": "Christoffel's equation for sound, starting from the crystal as relaxed in RPBE", "program": "dft", "run_in": "RPBE", "by_quantity": ["Debye temperature, longitudinal speed of sound, transverse speed of sound: RPBE, from the elastic constants"], "in_general": "The elastic constants, from strained cells in the ground state's own method, give the speeds and the Debye temperature. Cahill's model gives the conductivity of a glass, and Slack's formula a rough one for the crystal, with no scattering calculated and the anharmonicity guessed from Poisson's ratio. In our test on 51 measured crystals, with r²SCAN's elastic constants, Slack's was typically off by a factor of 2.6, either way. The ground state's own program gives the stresses. Our own scripts fit the elastic constants to them, and apply the published formulas."}, "structure": {"origin_choice": 2, "cell": {"a": 10.325}, "sites": [["Cs", "8a", 0.125, 0.125, 0.125], ["Os", "16d", 0.5, 0.5, 0.5], ["O", "48f", 0.4372, 0.125, 0.125]], "relaxed_in": "RPBE", "starting_structure": "a calculated one from the Materials Project"}, "values": {"longitudinal_sound_speed_of_a_polycrystal_in_km/s": 5.67, "shear_sound_speed_of_a_polycrystal_in_km/s": 3.33, "Debye_mean_of_the_sound_speeds_in_km/s": 3.69, "highest_sound_speed_in_any_direction_in_km/s": 5.81, "lowest_sound_speed_in_any_direction_in_km/s": 3.09, "acoustic_impedance_of_a_polycrystal_in_MRayl": 41.7, "Debye_temperature_from_the_elastic_constants_in_K": 442, "least_lattice_thermal_conductivity_at_300_K_by_Cahill's_model_in_W/(m_K)": 0.98, "lattice_thermal_conductivity_at_300_K_by_Slack's_formula_in_W/(m_K)": null}, "notes_on_the_results": {"notes": ["Sound, from the elastic constants by the DFT code's RPBE: in a polycrystal 5.67 km/s lengthwise and 3.33 in shear, from a bulk modulus of 127 GPa, a shear modulus of 81.6 GPa and a density of 7.35 g/cm³. Its acoustic impedance is 41.7 MRayl.", "The three waves' speeds in km/s are 5.48, 3.51 and 3.51 along a. Over all directions they range from 3.09 to 5.81.", "Debye temperature: 442 K, from a mean speed of 3.69 km/s, which is over the single crystal's directions and weights the slowest waves most.", "Cahill's model gives 0.98 W/(m K) at 300 K for the conductivity that its lattice would have as a glass, which is roughly the least that it could have.", "In RPBE it is a metal, whose electrons carry and scatter heat, so Slack's estimate is left out."]}, "run_times": {"this_calculation": ["RPBE relaxation in a fixed cell for the elastic constants, 2 runs (18 atoms, 10×10×10 k-mesh, 5 steps): 65 to 69 s each on 16 vCPUs (AMD EPYC)."]}}